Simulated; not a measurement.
{"formula": "AgPdO2", "space_group": "C2/m", "property": "Bader charges", "method": {"name": "r²SCAN, with Bader's analysis of the density", "program": "our DFT code", "known_error": "In our tests on over 100 crystals, our DFT code's and VASP's mean charges of an element differed by 0.01 e in the median, and by about 0.3 e at most, in perchlorates, where our DFT code's match a calculation with all the electrons."}, "notes": ["Sites are numbered by element in the order of the structure's list, and are given only where an element's atoms differ by 0.05 e or more.", "A Bader charge is not an oxidation state: in a salt it's usually smaller, and in an alloy it also counts how the atoms share the space.", "Our own script averages the atoms' charges, and gives any maximum of the density on a bond between two like atoms of a non-metal or metalloid to those atoms.", "The remaining notes are on the crystal's structure and ground state.", "r²SCAN puts Cu's and Ag's filled d levels too high, so such a compound's gap is typically 0.8 to 1.5 eV too narrow, and can close."], "structure": {"cell": {"a": 13.091, "b": 3.027, "c": 6.171, "beta": 117.21}, "sites": [["Ag", "4i", 0.2273, 0, 0.7821], ["Pd", "2a", 0, 0, 0], ["Pd", "2d", 0, 0.5, 0.5], ["O", "4i", 0.0545, 0, 0.7426], ["O", "4i", 0.3935, 0, 0.8225]], "relaxed_in": "r²SCAN", "starting_structure": "a calculated one from the Alexandria database"}, "values": {"mean_charges_e": {"Ag": 0.56, "Pd": 1.22, "O": -0.89}, "charges_of_unlike_sites_e": {"Pd1": 1.5, "Pd2": 0.94}, "mean_basin_volumes_Å3": {"Ag": 19.4, "Pd": 13.0, "O": 11.0}}, "ground_state": {"method": "r²SCAN", "program": "our DFT code", "energy_above_hull_meV_per_atom": 31, "magnetic_order": "none"}, "notes_on_the_results": {"notes": ["The remaining notes are on the crystal's structure and ground state.", "The crystal lies 31 meV per atom above another structure of this formula, one from the Materials Project in space group P2/m."]}, "run_times": {"this_property": ["Our DFT code, r²SCAN single point with Bader charges (8 atoms, 384 k-points): 16 s on 4 vCPUs (AMD EPYC)."]}}